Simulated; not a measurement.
{"series": "A molecule breaks one of a surface atom's bonds (the proton's relay: none; the surface: α-cristobalite SiO₂(101) with 4.9 single silanols per nm²; the site: 1; the bond: to *NH (a back bond); the atom's end groups: F; the atom's bonds to the solid: 3; the atom's replaced neighbours: 1 NH)", "what_changes": "the etchant", "about": "These values are gathered from the members' own records, and the series may have further members that aren't given here. A pair of members is compared in the methods that have both. The methods disagree on it if two put it in opposite orders, each by more than any stated margin, and it's otherwise too close to tell if one is within that margin. Signs are counted likewise. A percentage is null where the mean size is within the margin. Agreement between methods doesn't show that they're right.", "quantities": [{"quantity": "the barrier from the lowest earlier minimum on the surface to the saddle, in eV", "methods_and_checks": ["Plane-wave PAW DFT on slabs in the DFT code, with no zero-point terms. A learned potential proposed the structures, r²SCAN+rVV10 converged them, and any other method is a single point on those. Where 17 saddles from the same search were set against experiments, mostly for small molecules on silicon and metals, r²SCAN+rVV10's energy from the gas was off by 0.38 eV on average (70% of their mean size), and too low in 16. Against seven measured activation energies of eliminations from silanes, halodisilanes and germanes in the gas, r²SCAN+rVV10 with zero-point terms was off by 0.18 eV on average (8%), and missed our mark on the changes between like reactions (0.28 eV off, or about 100% of their mean size). On those molecules ωB97M-V (7%) and CCSD(T) (5%) met our marks. The highest step of one atom's removal didn't predict the measured activation energies of eight whole etches of Si and SiO₂, and missed our mark. Three of those, all by halogens or their atoms, had a stage for which no path to a stable product was found, and the other five were off by 0.8 eV on average (about 80%). RPBE has no dispersion term, so can put a state that dispersion binds, as it does a large adsorbed molecule, far too high. The methods' agreement is therefore also counted without it. A value “on a cluster” is a hybrid's on the slab, corrected to the named method on a cluster that is cut from it, and so isn't independent of that hybrid's."], "members": [{"member": "CH₃F", "note": "The bond may stay as a dative one, so this is an addition across it.", "r²SCAN+rVV10": 2.62, "CCSD(T) on a cluster": 2.93, "HSE06-D3(BJ)": 2.93, "rev-vdW-DF2": 2.53, "RPBE": 2.86, "ωB97M-V": 2.84}, {"member": "HCl", "note": "The bond may stay as a dative one, so this is an addition across it.", "r²SCAN+rVV10": 0.85, "CCSD(T) on a cluster": 0.99, "HSE06-D3(BJ)": 0.85, "rev-vdW-DF2": 0.85, "RPBE": 0.89, "ωB97M-V": 0.88}, {"member": "HF", "note": "The bond may stay as a dative one, so this is an addition across it.", "r²SCAN+rVV10": 1.2, "CCSD(T) on a cluster": 1.41, "HSE06-D3(BJ)": 1.27, "rev-vdW-DF2": 1.16, "RPBE": 1.18, "ωB97M-V": 1.3}, {"member": "H₂O", "note": "The bond may stay as a dative one, so this is an addition across it.", "r²SCAN+rVV10": 1.52, "CCSD(T) on a cluster": 1.71, "HSE06-D3(BJ)": 1.58, "rev-vdW-DF2": 1.46, "RPBE": 1.57, "ωB97M-V": 1.63}], "agreement": {"margin": 0.03, "all methods but CCSD(T) on a cluster and RPBE": {"on_each_member's_sign": {"agree": 4, "disagree": 0}, "on_each_pair's_order": {"agree": 6, "disagree": 0}}, "all methods": {"on_each_member's_sign": {"agree": 4, "disagree": 0}, "on_each_pair's_order": {"agree": 6, "disagree": 0}}, "HSE06-D3(BJ) against r²SCAN+rVV10": {"on_each_member's_sign": {"agree": 4, "disagree": 0}, "on_each_pair's_order": {"agree": 6, "disagree": 0}, "mean_difference": 0.11, "mean_absolute_difference_as_percent_of_the_mean_size": 7.1, "mean_absolute_difference_in_changes_between_members_as_percent_of_their_mean_size": 16.7}, "rev-vdW-DF2 against r²SCAN+rVV10": {"on_each_member's_sign": {"agree": 4, "disagree": 0}, "on_each_pair's_order": {"agree": 6, "disagree": 0}, "mean_difference": -0.0475, "mean_absolute_difference_as_percent_of_the_mean_size": 3.1, "mean_absolute_difference_in_changes_between_members_as_percent_of_their_mean_size": 5.2}, "ωB97M-V against r²SCAN+rVV10": {"on_each_member's_sign": {"agree": 4, "disagree": 0}, "on_each_pair's_order": {"agree": 6, "disagree": 0}, "mean_difference": 0.115, "mean_absolute_difference_as_percent_of_the_mean_size": 7.4, "mean_absolute_difference_in_changes_between_members_as_percent_of_their_mean_size": 10.3}, "CCSD(T) on a cluster against r²SCAN+rVV10": {"on_each_member's_sign": {"agree": 4, "disagree": 0}, "on_each_pair's_order": {"agree": 6, "disagree": 0}, "mean_difference": 0.212, "mean_absolute_difference_as_percent_of_the_mean_size": 13.7, "mean_absolute_difference_in_changes_between_members_as_percent_of_their_mean_size": 9.4}, "RPBE against r²SCAN+rVV10": {"on_each_member's_sign": {"agree": 4, "disagree": 0}, "on_each_pair's_order": {"agree": 6, "disagree": 0}, "mean_difference": 0.0775, "mean_absolute_difference_as_percent_of_the_mean_size": 5.7, "mean_absolute_difference_in_changes_between_members_as_percent_of_their_mean_size": 14.0}}}, {"quantity": "the largest rise on the whole way from the reactants to the products, any desorption included, in eV", "methods_and_checks": ["Plane-wave PAW DFT on slabs in the DFT code, with no zero-point terms. A learned potential proposed the structures, r²SCAN+rVV10 converged them, and any other method is a single point on those. Where 17 saddles from the same search were set against experiments, mostly for small molecules on silicon and metals, r²SCAN+rVV10's energy from the gas was off by 0.38 eV on average (70% of their mean size), and too low in 16. Against seven measured activation energies of eliminations from silanes, halodisilanes and germanes in the gas, r²SCAN+rVV10 with zero-point terms was off by 0.18 eV on average (8%), and missed our mark on the changes between like reactions (0.28 eV off, or about 100% of their mean size). On those molecules ωB97M-V (7%) and CCSD(T) (5%) met our marks. The highest step of one atom's removal didn't predict the measured activation energies of eight whole etches of Si and SiO₂, and missed our mark. Three of those, all by halogens or their atoms, had a stage for which no path to a stable product was found, and the other five were off by 0.8 eV on average (about 80%). RPBE has no dispersion term, so can put a state that dispersion binds, as it does a large adsorbed molecule, far too high. The methods' agreement is therefore also counted without it. A value “on a cluster” is a hybrid's on the slab, corrected to the named method on a cluster that is cut from it, and so isn't independent of that hybrid's."], "members": [{"member": "CH₃F", "note": "The bond may stay as a dative one, so this is an addition across it.", "r²SCAN+rVV10": 2.62, "CCSD(T) on a cluster": 2.93, "HSE06-D3(BJ)": 2.93, "rev-vdW-DF2": 2.53, "RPBE": 2.86, "ωB97M-V": 2.84}, {"member": "HCl", "note": "The bond may stay as a dative one, so this is an addition across it.", "r²SCAN+rVV10": 0.85, "CCSD(T) on a cluster": 0.99, "HSE06-D3(BJ)": 0.85, "rev-vdW-DF2": 0.85, "RPBE": 0.89, "ωB97M-V": 0.88}, {"member": "HF", "note": "The bond may stay as a dative one, so this is an addition across it.", "r²SCAN+rVV10": 1.2, "CCSD(T) on a cluster": 1.41, "HSE06-D3(BJ)": 1.27, "rev-vdW-DF2": 1.16, "RPBE": 1.18, "ωB97M-V": 1.3}, {"member": "H₂O", "note": "The bond may stay as a dative one, so this is an addition across it.", "r²SCAN+rVV10": 1.52, "CCSD(T) on a cluster": 1.71, "HSE06-D3(BJ)": 1.58, "rev-vdW-DF2": 1.46, "RPBE": 1.57, "ωB97M-V": 1.63}], "agreement": {"margin": 0.03, "all methods but CCSD(T) on a cluster and RPBE": {"on_each_member's_sign": {"agree": 4, "disagree": 0}, "on_each_pair's_order": {"agree": 6, "disagree": 0}}, "all methods": {"on_each_member's_sign": {"agree": 4, "disagree": 0}, "on_each_pair's_order": {"agree": 6, "disagree": 0}}, "HSE06-D3(BJ) against r²SCAN+rVV10": {"on_each_member's_sign": {"agree": 4, "disagree": 0}, "on_each_pair's_order": {"agree": 6, "disagree": 0}, "mean_difference": 0.11, "mean_absolute_difference_as_percent_of_the_mean_size": 7.1, "mean_absolute_difference_in_changes_between_members_as_percent_of_their_mean_size": 16.7}, "rev-vdW-DF2 against r²SCAN+rVV10": {"on_each_member's_sign": {"agree": 4, "disagree": 0}, "on_each_pair's_order": {"agree": 6, "disagree": 0}, "mean_difference": -0.0475, "mean_absolute_difference_as_percent_of_the_mean_size": 3.1, "mean_absolute_difference_in_changes_between_members_as_percent_of_their_mean_size": 5.2}, "ωB97M-V against r²SCAN+rVV10": {"on_each_member's_sign": {"agree": 4, "disagree": 0}, "on_each_pair's_order": {"agree": 6, "disagree": 0}, "mean_difference": 0.115, "mean_absolute_difference_as_percent_of_the_mean_size": 7.4, "mean_absolute_difference_in_changes_between_members_as_percent_of_their_mean_size": 10.3}, "CCSD(T) on a cluster against r²SCAN+rVV10": {"on_each_member's_sign": {"agree": 4, "disagree": 0}, "on_each_pair's_order": {"agree": 6, "disagree": 0}, "mean_difference": 0.212, "mean_absolute_difference_as_percent_of_the_mean_size": 13.7, "mean_absolute_difference_in_changes_between_members_as_percent_of_their_mean_size": 9.4}, "RPBE against r²SCAN+rVV10": {"on_each_member's_sign": {"agree": 4, "disagree": 0}, "on_each_pair's_order": {"agree": 6, "disagree": 0}, "mean_difference": 0.0775, "mean_absolute_difference_as_percent_of_the_mean_size": 5.7, "mean_absolute_difference_in_changes_between_members_as_percent_of_their_mean_size": 14.0}}}, {"quantity": "the saddle's energy from the gas, in eV", "methods_and_checks": ["Plane-wave PAW DFT on slabs in the DFT code, with no zero-point terms. A learned potential proposed the structures, r²SCAN+rVV10 converged them, and any other method is a single point on those. Where 17 saddles from the same search were set against experiments, mostly for small molecules on silicon and metals, r²SCAN+rVV10's energy from the gas was off by 0.38 eV on average (70% of their mean size), and too low in 16. Against seven measured activation energies of eliminations from silanes, halodisilanes and germanes in the gas, r²SCAN+rVV10 with zero-point terms was off by 0.18 eV on average (8%), and missed our mark on the changes between like reactions (0.28 eV off, or about 100% of their mean size). On those molecules ωB97M-V (7%) and CCSD(T) (5%) met our marks. The highest step of one atom's removal didn't predict the measured activation energies of eight whole etches of Si and SiO₂, and missed our mark. Three of those, all by halogens or their atoms, had a stage for which no path to a stable product was found, and the other five were off by 0.8 eV on average (about 80%). RPBE has no dispersion term, so can put a state that dispersion binds, as it does a large adsorbed molecule, far too high. The methods' agreement is therefore also counted without it. A value “on a cluster” is a hybrid's on the slab, corrected to the named method on a cluster that is cut from it, and so isn't independent of that hybrid's."], "members": [{"member": "CH₃F", "note": "The bond may stay as a dative one, so this is an addition across it.", "r²SCAN+rVV10": 2.17, "CCSD(T) on a cluster": 2.49, "HSE06-D3(BJ)": 2.52, "rev-vdW-DF2": 2.12, "RPBE": 2.8, "ωB97M-V": 2.4}, {"member": "HCl", "note": "The bond may stay as a dative one, so this is an addition across it.", "r²SCAN+rVV10": 0.35, "CCSD(T) on a cluster": 0.55, "HSE06-D3(BJ)": 0.35, "rev-vdW-DF2": 0.38, "RPBE": 0.72, "ωB97M-V": 0.44}, {"member": "HF", "note": "The bond may stay as a dative one, so this is an addition across it.", "r²SCAN+rVV10": 0.52, "CCSD(T) on a cluster": 0.8, "HSE06-D3(BJ)": 0.65, "rev-vdW-DF2": 0.53, "RPBE": 0.81, "ωB97M-V": 0.68}, {"member": "H₂O", "note": "The bond may stay as a dative one, so this is an addition across it.", "r²SCAN+rVV10": 0.83, "CCSD(T) on a cluster": 1.09, "HSE06-D3(BJ)": 0.93, "rev-vdW-DF2": 0.83, "RPBE": 1.24, "ωB97M-V": 1.0}], "agreement": {"margin": 0.03, "all methods but CCSD(T) on a cluster and RPBE": {"on_each_member's_sign": {"agree": 4, "disagree": 0}, "on_each_pair's_order": {"agree": 6, "disagree": 0}}, "all methods": {"on_each_member's_sign": {"agree": 4, "disagree": 0}, "on_each_pair's_order": {"agree": 6, "disagree": 0}}, "HSE06-D3(BJ) against r²SCAN+rVV10": {"on_each_member's_sign": {"agree": 4, "disagree": 0}, "on_each_pair's_order": {"agree": 6, "disagree": 0}, "mean_difference": 0.145, "mean_absolute_difference_as_percent_of_the_mean_size": 15.0, "mean_absolute_difference_in_changes_between_members_as_percent_of_their_mean_size": 18.7}, "rev-vdW-DF2 against r²SCAN+rVV10": {"on_each_member's_sign": {"agree": 4, "disagree": 0}, "on_each_pair's_order": {"agree": 6, "disagree": 0}, "mean_difference": -0.0025, "mean_absolute_difference_as_percent_of_the_mean_size": 2.3, "mean_absolute_difference_in_changes_between_members_as_percent_of_their_mean_size": 4.3}, "ωB97M-V against r²SCAN+rVV10": {"on_each_member's_sign": {"agree": 4, "disagree": 0}, "on_each_pair's_order": {"agree": 6, "disagree": 0}, "mean_difference": 0.163, "mean_absolute_difference_as_percent_of_the_mean_size": 16.8, "mean_absolute_difference_in_changes_between_members_as_percent_of_their_mean_size": 7.5}, "CCSD(T) on a cluster against r²SCAN+rVV10": {"on_each_member's_sign": {"agree": 4, "disagree": 0}, "on_each_pair's_order": {"agree": 6, "disagree": 0}, "mean_difference": 0.265, "mean_absolute_difference_as_percent_of_the_mean_size": 27.4, "mean_absolute_difference_in_changes_between_members_as_percent_of_their_mean_size": 6.6}, "RPBE against r²SCAN+rVV10": {"on_each_member's_sign": {"agree": 4, "disagree": 0}, "on_each_pair's_order": {"agree": 6, "disagree": 0}, "mean_difference": 0.425, "mean_absolute_difference_as_percent_of_the_mean_size": 43.9, "mean_absolute_difference_in_changes_between_members_as_percent_of_their_mean_size": 18.4}}}, {"quantity": "the adsorption energy, in eV", "methods_and_checks": ["Plane-wave PAW DFT on slabs in the DFT code, with no zero-point terms. A learned potential proposed the structures, r²SCAN+rVV10 converged them, and any other method is a single point on those. Where 17 saddles from the same search were set against experiments, mostly for small molecules on silicon and metals, r²SCAN+rVV10's energy from the gas was off by 0.38 eV on average (70% of their mean size), and too low in 16. Against seven measured activation energies of eliminations from silanes, halodisilanes and germanes in the gas, r²SCAN+rVV10 with zero-point terms was off by 0.18 eV on average (8%), and missed our mark on the changes between like reactions (0.28 eV off, or about 100% of their mean size). On those molecules ωB97M-V (7%) and CCSD(T) (5%) met our marks. The highest step of one atom's removal didn't predict the measured activation energies of eight whole etches of Si and SiO₂, and missed our mark. Three of those, all by halogens or their atoms, had a stage for which no path to a stable product was found, and the other five were off by 0.8 eV on average (about 80%). RPBE has no dispersion term, so can put a state that dispersion binds, as it does a large adsorbed molecule, far too high. The methods' agreement is therefore also counted without it. A value “on a cluster” is a hybrid's on the slab, corrected to the named method on a cluster that is cut from it, and so isn't independent of that hybrid's."], "members": [{"member": "CH₃F", "note": "The bond may stay as a dative one, so this is an addition across it.", "r²SCAN+rVV10": -0.45, "CCSD(T) on a cluster": -0.44, "HSE06-D3(BJ)": -0.41, "rev-vdW-DF2": -0.41, "RPBE": -0.06, "ωB97M-V": -0.44}, {"member": "HCl", "note": "The bond may stay as a dative one, so this is an addition across it.", "r²SCAN+rVV10": -0.5, "CCSD(T) on a cluster": -0.44, "HSE06-D3(BJ)": -0.5, "rev-vdW-DF2": -0.47, "RPBE": -0.17, "ωB97M-V": -0.44}, {"member": "HF", "note": "The bond may stay as a dative one, so this is an addition across it.", "r²SCAN+rVV10": -0.68, "CCSD(T) on a cluster": -0.61, "HSE06-D3(BJ)": -0.62, "rev-vdW-DF2": -0.62, "RPBE": -0.36, "ωB97M-V": -0.62}, {"member": "H₂O", "note": "The bond may stay as a dative one, so this is an addition across it.", "r²SCAN+rVV10": -0.68, "CCSD(T) on a cluster": -0.62, "HSE06-D3(BJ)": -0.65, "rev-vdW-DF2": -0.63, "RPBE": -0.33, "ωB97M-V": -0.62}], "agreement": {"margin": 0.03, "all methods but CCSD(T) on a cluster and RPBE": {"on_each_member's_sign": {"agree": 4, "disagree": 0}, "on_each_pair's_order": {"agree": 4, "disagree": 0, "too_close_to_tell": 2}}, "all methods": {"on_each_member's_sign": {"agree": 4, "disagree": 0}, "on_each_pair's_order": {"agree": 4, "disagree": 0, "too_close_to_tell": 2}}, "HSE06-D3(BJ) against r²SCAN+rVV10": {"on_each_member's_sign": {"agree": 4, "disagree": 0}, "on_each_pair's_order": {"agree": 5, "disagree": 0, "too_close_to_tell": 1}, "mean_difference": 0.0325, "mean_absolute_difference_as_percent_of_the_mean_size": 5.6, "mean_absolute_difference_in_changes_between_members_as_percent_of_their_mean_size": 21.8}, "rev-vdW-DF2 against r²SCAN+rVV10": {"on_each_member's_sign": {"agree": 4, "disagree": 0}, "on_each_pair's_order": {"agree": 5, "disagree": 0, "too_close_to_tell": 1}, "mean_difference": 0.045, "mean_absolute_difference_as_percent_of_the_mean_size": 7.8, "mean_absolute_difference_in_changes_between_members_as_percent_of_their_mean_size": 11.5}, "ωB97M-V against r²SCAN+rVV10": {"on_each_member's_sign": {"agree": 4, "disagree": 0}, "on_each_pair's_order": {"agree": 4, "disagree": 0, "too_close_to_tell": 2}, "mean_difference": 0.0475, "mean_absolute_difference_as_percent_of_the_mean_size": 8.2, "mean_absolute_difference_in_changes_between_members_as_percent_of_their_mean_size": 17.2}, "CCSD(T) on a cluster against r²SCAN+rVV10": {"on_each_member's_sign": {"agree": 4, "disagree": 0}, "on_each_pair's_order": {"agree": 4, "disagree": 0, "too_close_to_tell": 2}, "mean_difference": 0.05, "mean_absolute_difference_as_percent_of_the_mean_size": 8.7, "mean_absolute_difference_in_changes_between_members_as_percent_of_their_mean_size": 20.7}, "RPBE against r²SCAN+rVV10": {"on_each_member's_sign": {"agree": 4, "disagree": 0}, "on_each_pair's_order": {"agree": 5, "disagree": 0, "too_close_to_tell": 1}, "mean_difference": 0.348, "mean_absolute_difference_as_percent_of_the_mean_size": 60.2, "mean_absolute_difference_in_changes_between_members_as_percent_of_their_mean_size": 26.4}}}, {"quantity": "the reaction energy, in eV", "methods_and_checks": ["Plane-wave PAW DFT on slabs in the DFT code, with no zero-point terms. A learned potential proposed the structures, r²SCAN+rVV10 converged them, and any other method is a single point on those. Where 17 saddles from the same search were set against experiments, mostly for small molecules on silicon and metals, r²SCAN+rVV10's energy from the gas was off by 0.38 eV on average (70% of their mean size), and too low in 16. Against seven measured activation energies of eliminations from silanes, halodisilanes and germanes in the gas, r²SCAN+rVV10 with zero-point terms was off by 0.18 eV on average (8%), and missed our mark on the changes between like reactions (0.28 eV off, or about 100% of their mean size). On those molecules ωB97M-V (7%) and CCSD(T) (5%) met our marks. The highest step of one atom's removal didn't predict the measured activation energies of eight whole etches of Si and SiO₂, and missed our mark. Three of those, all by halogens or their atoms, had a stage for which no path to a stable product was found, and the other five were off by 0.8 eV on average (about 80%). RPBE has no dispersion term, so can put a state that dispersion binds, as it does a large adsorbed molecule, far too high. The methods' agreement is therefore also counted without it. A value “on a cluster” is a hybrid's on the slab, corrected to the named method on a cluster that is cut from it, and so isn't independent of that hybrid's."], "members": [{"member": "CH₃F", "note": "The bond may stay as a dative one, so this is an addition across it. It's to the lowest product found. The path's own is -0.58 eV in r²SCAN+rVV10. ", "r²SCAN+rVV10": -0.65, "CCSD(T) on a cluster": -0.59, "HSE06-D3(BJ)": -0.5, "rev-vdW-DF2": -0.48, "RPBE": 0.29, "ωB97M-V": -0.59}, {"member": "HCl", "note": "The bond may stay as a dative one, so this is an addition across it. It's to the lowest product found. The path's own is +0.27 eV in r²SCAN+rVV10.", "r²SCAN+rVV10": 0.01, "CCSD(T) on a cluster": 0.19, "HSE06-D3(BJ)": 0.05, "rev-vdW-DF2": 0.11, "RPBE": 0.61, "ωB97M-V": 0.09}, {"member": "HF", "note": "The bond may stay as a dative one, so this is an addition across it. It's to the lowest product found. The path's own is -0.53 eV in r²SCAN+rVV10.", "r²SCAN+rVV10": -0.62, "CCSD(T) on a cluster": -0.44, "HSE06-D3(BJ)": -0.46, "rev-vdW-DF2": -0.45, "RPBE": 0.01, "ωB97M-V": -0.51}, {"member": "H₂O", "note": "The bond may stay as a dative one, so this is an addition across it.", "r²SCAN+rVV10": -0.24, "CCSD(T) on a cluster": -0.09, "HSE06-D3(BJ)": -0.12, "rev-vdW-DF2": -0.11, "RPBE": 0.42, "ωB97M-V": -0.15}], "agreement": {"margin": 0.03, "all methods but CCSD(T) on a cluster and RPBE": {"on_each_member's_sign": {"agree": 3, "disagree": 0, "too_close_to_tell": 1}, "on_each_pair's_order": {"agree": 5, "disagree": 0, "too_close_to_tell": 1}}, "all methods": {"on_each_member's_sign": {"agree": 0, "disagree": 2, "too_close_to_tell": 2}, "on_each_pair's_order": {"agree": 5, "disagree": 1}}, "HSE06-D3(BJ) against r²SCAN+rVV10": {"on_each_member's_sign": {"agree": 3, "disagree": 0, "too_close_to_tell": 1}, "on_each_pair's_order": {"agree": 5, "disagree": 0, "too_close_to_tell": 1}, "mean_difference": 0.117, "mean_absolute_difference_as_percent_of_the_mean_size": 30.9, "mean_absolute_difference_in_changes_between_members_as_percent_of_their_mean_size": 16.5}, "rev-vdW-DF2 against r²SCAN+rVV10": {"on_each_member's_sign": {"agree": 3, "disagree": 0, "too_close_to_tell": 1}, "on_each_pair's_order": {"agree": 5, "disagree": 0, "too_close_to_tell": 1}, "mean_difference": 0.143, "mean_absolute_difference_as_percent_of_the_mean_size": 37.5, "mean_absolute_difference_in_changes_between_members_as_percent_of_their_mean_size": 10.6}, "ωB97M-V against r²SCAN+rVV10": {"on_each_member's_sign": {"agree": 3, "disagree": 0, "too_close_to_tell": 1}, "on_each_pair's_order": {"agree": 5, "disagree": 0, "too_close_to_tell": 1}, "mean_difference": 0.085, "mean_absolute_difference_as_percent_of_the_mean_size": 22.4, "mean_absolute_difference_in_changes_between_members_as_percent_of_their_mean_size": 6.8}, "CCSD(T) on a cluster against r²SCAN+rVV10": {"on_each_member's_sign": {"agree": 3, "disagree": 0, "too_close_to_tell": 1}, "on_each_pair's_order": {"agree": 5, "disagree": 0, "too_close_to_tell": 1}, "mean_difference": 0.143, "mean_absolute_difference_as_percent_of_the_mean_size": 37.5, "mean_absolute_difference_in_changes_between_members_as_percent_of_their_mean_size": 16.5}, "RPBE against r²SCAN+rVV10": {"on_each_member's_sign": {"agree": 0, "disagree": 2, "too_close_to_tell": 2}, "on_each_pair's_order": {"agree": 5, "disagree": 0, "too_close_to_tell": 1}, "mean_difference": 0.708, "mean_absolute_difference_as_percent_of_the_mean_size": 186.2, "mean_absolute_difference_in_changes_between_members_as_percent_of_their_mean_size": 44.5}}}]}